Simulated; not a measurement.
{"formula": "Li2(NH3BH3)(BH4)2", "space_group": "Pnma", "property": "band gap", "method": {"name": "HSE06, without phonons or spin–orbit coupling, but for the values that name the coupling", "program": "dft"}, "notes": ["HSE06's band edges were sought on its k-mesh, at points where the ground state's bands lie at or near their edges, and where its own levels pointed to a narrower gap. So a place that symmetry doesn't fix is usually taken from those bands, and is only rough.", "Coordinates of k are in the reciprocal axes of the conventional cell."], "values": {"band_gap_eV": 7.83, "gap_type": "direct", "valence_top_at": "near k = (0, 0, 0.3)", "conduction_bottom_at": "near k = (0, 0, 0.3)", "least_direct_gap_eV": 7.83, "band_gap_with_spin_orbit_eV": 7.83}, "structure": {"cell": {"a": 8.092, "b": 12.308, "c": 6.314}, "sites": [["Li", "8d", 0.169, 0.0775, 0.0231], ["B", "4c", 0.2176, 0.25, 0.8027], ["B", "8d", 0.094, 0.5723, 0.7749], ["N", "4c", 0.1441, 0.25, 0.5698], ["H", "4c", 0.1037, 0.25, 0.93], ["H", "4c", 0.2364, 0.25, 0.4599], ["H", "8d", 0.0477, 0.069, 0.2892], ["H", "8d", 0.0724, 0.1838, 0.5381], ["H", "8d", 0.0991, 0.5807, 0.9678], ["H", "8d", 0.1624, 0.0115, 0.7186], ["H", "8d", 0.1626, 0.6515, 0.701], ["H", "8d", 0.1961, 0.6701, 0.3214]], "relaxed_in": "r²SCAN", "starting_structure": "a calculated one from the Open Quantum Materials Database"}, "ground_state": {"method": "r²SCAN", "program": "dft", "energy_above_hull_meV_per_atom": 18, "band_gap_eV": 7.01, "magnetic_order": "none"}, "notes_on_the_results": {"notes": ["Spin–orbit coupling doesn't change the gap in r²SCAN on this structure, and so is taken not to change HSE06's."], "on_the_method": {"known_error": "In our tests on 19 crystals other than halides to which it gave over 6 eV, HSE06 missed the measured gap, mostly an edge of absorption, by 0.65 eV on average, and was usually too narrow."}}, "run_times": {"this_property": ["HSE06 single point with band energies (80 atoms, 12 k-points, bands at 8 k-points): 33 s on 16 vCPUs (Intel Xeon).", "r²SCAN+SOC single point with band energies (80 atoms, 18 k-points, with a search for the band edges over many further k-points): 19 s on 16 vCPUs (AMD EPYC).", "Together these used 14 vCPU-minutes.", "Of these, the runs added for a study of the band edges with spin–orbit coupling (methods run: r²SCAN+SOC) used 5.1 vCPU-minutes.", "A calculation may also rest on runs that weren't added for it."]}}